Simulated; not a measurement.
{"formula": "GaSb", "space_group": "F-43m", "property": "core-level binding energy in X-ray photoemission", "of": {"line": "Sb 3d5/2"}, "method": {"name": "HSE06 without the valence electrons' spin–orbit coupling, with a core electron taken out of one atom in a supercell of 32 atoms, and the valence electrons relaxed (ΔSCF)", "program": "dft", "known_error": "In our tests without moments, this calculation in HSE06 put 15 measured lines of elements past Ti too low by 0.4 to 2.8 eV, so only differences between one element's crystals should be set against measurements."}, "notes": ["The hole leaves the supercell charged. The DFT code adds 0.14 eV for its periodic images, with the electrons' permittivity of 15.2 that it gives in r²SCAN.", "Counted from the valence band's top, an energy tells as much of that top as of the atom's charge, and a spectrum that is counted from the Fermi level would lie higher.", "If the valence band's top is mainly of the p states of Sb, spin–orbit coupling would raise it, and the energy with it, by tenths of an eV.", "The energies are the calculation's own, with no measured line to set their scale. In the supercell, the DFT code's search for a lower state of the electrons was off. Satellites, vibrations and surfaces are left out.", "The remaining notes are on the crystal's structure and ground state.", "Without spin–orbit coupling, a narrow gap in r²SCAN+rVV10 of a compound of Sb, Te, Hg or Tl can be too wide as well as too narrow.", "With spin–orbit coupling a gap in r²SCAN+rVV10 is usually too narrow, so it needn't be nearer the real one than the gap without."], "structure": {"cell": {"a": 6.104}, "sites": [["Ga", "4a", 0, 0, 0], ["Sb", "4c", 0.25, 0.25, 0.25]], "relaxed_in": "r²SCAN+rVV10", "starting_structure": "a calculated one from the Materials Project"}, "values": {"binding_energy_from_the_valence_band_top_eV": 525.01, "counted_from": "the valence band's top"}, "ground_state": {"method": "r²SCAN+rVV10", "program": "dft", "energy_above_hull_meV_per_atom": 0, "magnetic_order": "none"}, "notes_on_the_results": {"notes": ["The same calculation in plain r²SCAN gives 527.76 eV. Part of that difference is the core's own, and alike in all of the element's crystals."]}, "run_times": {"this_property": ["HSE06 single point (2 atoms, 128 k-points): 5 s on 16 vCPUs (AMD EPYC).", "r²SCAN DFPT permittivity and Born charges with their ground state (2 atoms, 8×8×8 k-mesh, 8×8×8 k-mesh for the density and further k-points of its own for the field's response): 12 s on 4 vCPUs (AMD EPYC).", "pydefect, image-charge correction: 2 s on 4 vCPUs (AMD EPYC).", "HSE06 ΔSCF core-level binding energy from a ground state and a spin-polarised core-hole run (32 atoms, 2×2×2 k-mesh): 9.5 min on 16 vCPUs (AMD EPYC).", "r²SCAN+rVV10 single point (2 atoms, 128 k-points): 5 s on 4 vCPUs (AMD EPYC).", "r²SCAN single point (2 atoms, 128 k-points): 3 s on 4 vCPUs (AMD EPYC).", "r²SCAN ΔSCF core-level binding energy from a ground state and a spin-polarised core-hole run (32 atoms, 2×2×2 k-mesh): 23 s on 16 vCPUs (AMD EPYC).", "Together these used 2.7 vCPU-hours."]}}